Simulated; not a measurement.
{"formula": "V2CrZn", "space_group": "P4/mmm", "property": "magnetic ground state among collinear orders", "method": {"name": "r²SCAN", "program": "dft", "known_error": "On metals of V to Ni other than oxides and halides in our tests, it told rightly whether a magnet has a net moment or is an antiferromagnet in 82 of 96, made strong magnets' net moments 14% too large on average, and gave moments to 13 of 22 that have no magnetic order. Its competing phases and elements may have used any of our builds. Put on one zero, their energies agreed within 0.13 meV per atom in nine of ten, but about one magnetic run in fifty ended in another state."}, "notes": ["The moments are spins alone, and a site's is that within a sphere whose radius is about 0.4 of its atom's shortest bond.", "r²SCAN puts the magnetic metals Cr, Fe and Co too low in energy beside many of their compounds, so one that has been made can seem unstable, most of all where that element is among its competing phases.", "Plain r²SCAN's moments in the antiferromagnetic metals that we tested were about right where the measured ones are large, but 1 to 2 μB too high where those are about 2 μB or less. Plain r²SCAN also gives moments, small or large, to many metals that have no magnetic order."], "caution": "Some of these results are doubtful; see the notes after them.", "structure": {"cell": {"a": 2.962, "c": 5.896}, "sites": [["V", "2g", 0, 0, 0.2282], ["Cr", "1c", 0.5, 0.5, 0], ["Zn", "1d", 0.5, 0.5, 0.5]], "relaxed_in": "r²SCAN", "starting_structure": "a calculated one from the Alexandria database"}, "values": {"magnetic_order": "antiferromagnetic", "kind_of_order_is_decided_in_this_method": true, "net_moment_μB_per_formula_unit": 0.0, "site_moments_μB": {"V": [0.62, -0.62]}, "list_of_orders": [{"order": "the ground state's order (spins opposed in all of the V–V pairs at 2.68 Å)", "energy_meV_per_magnetic_atom": -7.9}, {"order": "no moments", "energy_meV_per_magnetic_atom": 0}]}, "ground_state": {"method": "r²SCAN", "program": "dft", "energy_above_hull_meV_per_atom": 75}, "notes_on_the_results": {"notes": ["By their coarse meshes of k-points, the list's energies can be several meV off.", "Spins are opposed in all of the V–V pairs at 2.69 Å and in none at 2.96 Å. The spins form alternating (001) layers, 2.7 to 3.2 Å apart. DFT often gives a metal weak moments that the real one lacks, so this one's may not be real.", "This is the lowest state found from 18 collinear starts. The list's distances and energies, per V, are from rougher runs with fewer k-points, on the structure relaxed from parallel spins. With the two compared states relaxed and with the full k-points, this state lies 8.9 meV per V below the state without moments."]}}